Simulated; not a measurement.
{"formula": "Cs9GaO4", "space_group": "I4/mcm", "property": "a calculation that gave no result", "of": {"calculation": "the phonons' Boltzmann equation", "settings": {"functional": "r2SCAN", "temperature": 300, "grain": 100}}, "method": {"name": "the phonons' Boltzmann equation, for the crystal as relaxed in r²SCAN+rVV10", "program": "dft"}, "caution": "Some of these results are doubtful; see the notes after them.", "structure": {"cell": {"a": 15.522, "c": 12.387}, "sites": [["Cs", "4c", 0, 0, 0], ["Cs", "8h", 0.0805, 0.5805, 0], ["Cs", "8h", 0.3371, 0.8371, 0], ["Cs", "16j", 0.2756, 0, 0.25], ["Ga", "4b", 0, 0.5, 0.25], ["O", "16l", 0.0689, 0.5689, 0.3406]], "relaxed_in": "r²SCAN+rVV10", "starting_structure": "a calculated one from the Open Quantum Materials Database"}, "ground_state": {"method": "r²SCAN+rVV10", "program": "dft", "energy_above_hull_meV_per_atom": 0, "magnetic_order": "ferromagnetic", "kind_of_order_is_decided_in_this_method": false}, "notes_on_the_results": {"notes": ["Those differ slightly, which adds to the error of any difference between the runs, and can by itself fail a check.", "The conductivity isn't settled, since the calculation of too many of the first displaced supercells failed.", "The remaining notes are on the crystal's structure and ground state.", "The magnetic order is undecided, since a rougher run with opposed spins, which are slight within the atomic spheres, ended near or below parallel spins and wasn't followed up. DFT often gives a metal weak moments that the real one lacks, so this one's may not be real."]}, "run_times": {"this_calculation": ["Drawing of randomly displaced supercells: 2 s on 4 vCPUs (AMD EPYC).", "r²SCAN+rVV10 single point (140 atoms, 4 k-points, spin-polarised): 16 min on 32 vCPUs (AMD EPYC).", "r²SCAN+rVV10 single point (84 atoms, 2×2×2 k-mesh, spin-polarised): 22 min on 16 vCPUs (AMD EPYC).", "r²SCAN+rVV10 single point, with its SCF unconverged, 3 runs (spin-polarised): from 27 min (84 atoms, 2×2×2 k-mesh) to 2.6 h (140 atoms, 4 k-points) on 32 vCPUs (AMD EPYC), summing to 4.4 h.", "r²SCAN+rVV10 single point, out of memory (140 atoms, 4 k-points, spin-polarised): 3 s on 32 vCPUs (AMD EPYC).", "r²SCAN+rVV10 single point (84 atoms, 2×2×2 k-mesh, spin-polarised): 5.5 h on 32 vCPUs (Intel Xeon).", "Together these used 333 vCPU-hours."]}}